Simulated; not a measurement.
{"material": "amorphous La₇₆Zr₂₄ oxide", "family": "amorphous high-κ oxides", "design": {"base": "La", "second": "Zr", "second_percent": 24, "third": null, "third_percent": 0, "fourth": null, "fourth_percent": 0, "nitrogen": 0}, "nominal_atomic_percent": {"La": 29.01, "O": 61.83, "Zr": 9.16}, "method": "One cell of this glass, which learned potentials quenched from the melt and DFT then relaxed. One cell's values scatter about the glass's. Springs kept the hot anions from pairing. So fast a quench leaves more disorder than a real glass has, and the composition may really crystallise or unmix. VASP then calculated the cells in r²SCAN+rVV10 at one k-point, without spin. A cell counts as relaxed if no force is over 0.15 eV/Å. A learned potential proposes how the ions follow a strain or a field, and directions in which it slides are pinned. That can leave one cell's modulus a fifth too high. The moduli are Voigt's averages, an upper bound. Neighbours are counted within 1.32 times the cation's usual distance to its three nearest anions, and their means are over the cations. The mean bond length averages each kind of bond's median. The formation energy is from the elements' crystals and molecules, whose runs had their own cutoff and k-meshes, with no correction. The electrons' responses are plain r²SCAN's. The spectrum is of independent electrons on a finer mesh, with the empty bands raised by HSE06's shift. Tauc's line is fitted where α is 30,000 to 200,000 per cm, and no gap is given where it ends well below the cells' lowest transitions. The index is at 633 nm, from ε∞ in a finite field, with that spectrum's dispersion.", "check_against_measurements": {"summary": "Against measurements on dense films and bulk glasses of oxides and oxynitrides, this method's mean error, and its root-mean-square error in a change, were: density 1% low and 5% (45 cases); Young's modulus 18% low and 21% (29 cases); index 1% high and 3% (34 cases); dielectric constant κ 3% low and 37% (76 cases); Tauc gap 13% low and 23% (31 cases, and 1 with no value). Over amorphous materials of all sorts, they were 1% high and 2% for 50 bond lengths, and 1% high and 13% for 53 coordination numbers. No formation energy or thermal conductivity was compared.", "properties": {"density": {"bar": "met", "least_change_taken_as_resolved": "12%"}, "Young's modulus": {"bar": "missed, with an error in a change of 21% (23% among films), against a bar of 11% and 64% for predicting no change", "least_change_taken_as_resolved": "26%"}, "refractive index": {"bar": "missed, with an error in a change of 4.1% among films, against a bar of 3.5% and 19% for predicting no change", "least_change_taken_as_resolved": "7%"}, "dielectric constant κ": {"bar": "missed, with an error in a change of 37% (45% among films), against a bar of 15% and 90% for predicting no change", "least_change_taken_as_resolved": "57%"}, "Tauc gap": {"bar": "missed, with an error in a change of 23%, against a bar of 9% and 39% for predicting no change", "least_change_taken_as_resolved": "26%"}, "mean bond length": {"bar": "missed, with an error in a change of 2.7% among films, against a bar of 2% and 22% for predicting no change", "least_change_taken_as_resolved": "4%"}, "mean coordination number": {"bar": "missed, with an error in a change of 13% (15% among films), against a bar of 10% and 69% for predicting no change", "least_change_taken_as_resolved": "17%"}}}, "known_limit": "In the comparison with measurements, five of nine films with much La or Zr had a calculated κ of 1.6 to 1.8 times the measured one, though two of LaLuO₃ had a third too little. So a rise in κ that comes from adding either may not be real.", "atoms_in_the_cell": {"La": 28, "O": 60, "Zr": 9}, "density_g_per_cm3": 5.943, "youngs_modulus_gpa": 86.821, "mean_coordination": 6.297, "mean_bond_length_angstrom": 2.378, "formation_energy_ev_per_atom": -3.667, "static_dielectric_constant": 22.724, "refractive_index": 2.078, "tauc_gap_ev": 5.112, "bulk_modulus_gpa": 72.487, "shear_modulus_gpa": 33.383, "electronic_dielectric_constant": 4.179, "hse06_gap_between_levels_at_gamma_ev": 4.941, "failures": [], "structure_from_the_learned_potential": {"cubic_cell_side_angstrom": 11.653, "positions_angstrom": {"La": [[3.222, 0.327, 1.94], [4.765, 6.395, 6.151], [8.489, 7.335, 5.072], [3.947, 1.288, 5.276], [8.213, 9.373, 8.771], [11.365, 8.565, 6.976], [1.588, 6.129, 0.787], [6.92, 3.753, 4.77], [11.138, 3.449, 10.227], [0.487, 5.978, 4.259], [11.446, 11.225, 10.194], [8.142, 5.853, 8.678], [6.085, 9.879, 3.584], [7.154, 3.516, 11.346], [3.067, 3.117, 10.887], [10.478, 3.859, 6.437], [3.273, 9.128, 8.679], [3.828, 9.097, 0.571], [5.726, 0.113, 10.292], [2.814, 8.997, 4.238], [8.401, 0.322, 5.27], [0.414, 0.573, 5.346], [9.415, 4.085, 2.452], [8.375, 9.464, 0.744], [4.318, 4.04, 2.555], [6.174, 6.633, 1.917], [11.433, 9.364, 2.738], [5.635, 3.322, 7.977]], "O": [[4.812, 3.403, 5.842], [4.157, 1.853, 9.174], [10.314, 10.994, 0.88], [2.072, 4.762, 2.829], [8.995, 5.013, 4.651], [1.925, 10.087, 1.927], [11.489, 3.619, 4.093], [3.608, 10.714, 10.536], [4.61, 7.162, 8.443], [4.04, 11.415, 7.272], [10.093, 1.322, 9.702], [3.858, 10.968, 3.886], [10.43, 8.326, 0.913], [6.792, 5.413, 6.828], [6.11, 4.963, 9.76], [5.464, 1.997, 0.404], [10.911, 2.302, 1.688], [10.393, 9.957, 8.658], [3.061, 4.961, 9.281], [7.747, 11.508, 7.619], [9.237, 3.772, 8.525], [5.49, 5.696, 4.005], [2.854, 2.502, 1.497], [5.197, 1.986, 3.244], [10.424, 11.564, 3.761], [10.141, 1.418, 6.609], [5.789, 9.828, 8.681], [4.023, 5.134, 0.45], [0.928, 9.95, 5.257], [9.046, 7.556, 7.364], [5.552, 7.584, 11.522], [2.526, 5.778, 6.085], [4.647, 8.862, 5.907], [10.583, 7.96, 4.577], [8.217, 2.002, 3.529], [8.216, 1.767, 0.901], [2.001, 1.605, 6.725], [8.595, 7.49, 10.555], [1.436, 7.568, 2.886], [11.508, 6.037, 6.584], [7.877, 11.205, 2.555], [7.742, 10.637, 10.659], [1.072, 3.917, 0.335], [9.197, 4.661, 11.576], [10.91, 5.762, 1.874], [1.447, 10.75, 8.489], [4.611, 8.308, 2.665], [6.911, 4.319, 1.994], [7.41, 9.492, 5.659], [1.801, 1.472, 3.625], [1.493, 7.679, 8.111], [2.907, 7.575, 10.794], [7.608, 2.496, 6.629], [11.563, 6.059, 10.557], [6.062, 0.156, 5.281], [5.49, 11.086, 1.388], [1.377, 1.556, 9.995], [0.454, 4.002, 8.205], [7.646, 8.134, 2.768], [7.031, 2.03, 9.437]], "Zr": [[2.52, 0.792, 8.431], [4.494, 6.289, 10.231], [9.656, 0.758, 2.062], [10.073, 6.538, 0.015], [1.044, 3.038, 2.431], [1.576, 5.669, 7.837], [8.666, 1.602, 8.277], [5.785, 10.383, 6.765], [6.58, 1.187, 1.993]]}}, "structure_relaxed_by_dft": {"cubic_cell_side_angstrom": 11.658, "positions_angstrom": {"La": [[3.222, 0.327, 1.944], [4.762, 6.395, 6.149], [8.475, 7.348, 5.073], [3.95, 1.305, 5.286], [8.209, 9.365, 8.792], [11.378, 8.556, 6.994], [1.591, 6.133, 0.791], [6.924, 3.774, 4.778], [11.152, 3.448, 10.235], [0.462, 5.979, 4.259], [11.435, 11.245, 10.182], [8.145, 5.86, 8.688], [6.083, 9.896, 3.576], [7.176, 3.511, 11.339], [3.07, 3.12, 10.892], [10.457, 3.855, 6.442], [3.286, 9.128, 8.657], [3.832, 9.118, 0.546], [5.737, 0.113, 10.28], [2.822, 8.99, 4.229], [8.398, 0.349, 5.258], [0.421, 0.557, 5.373], [9.422, 4.071, 2.441], [8.387, 9.438, 0.752], [4.311, 4.038, 2.552], [6.16, 6.64, 1.914], [11.448, 9.373, 2.755], [5.625, 3.34, 7.988]], "O": [[4.814, 3.428, 5.858], [4.158, 1.871, 9.18], [10.352, 10.984, 0.874], [2.074, 4.76, 2.843], [9.002, 5.028, 4.635], [1.924, 10.098, 1.926], [11.488, 3.622, 4.1], [3.615, 10.743, 10.506], [4.632, 7.146, 8.443], [4.06, 11.42, 7.297], [10.074, 1.34, 9.71], [3.852, 10.977, 3.901], [10.425, 8.302, 0.949], [6.811, 5.431, 6.819], [6.094, 4.956, 9.775], [5.473, 2.009, 0.41], [10.923, 2.288, 1.701], [10.393, 9.938, 8.656], [3.052, 4.961, 9.296], [7.738, 11.514, 7.628], [9.227, 3.775, 8.542], [5.518, 5.724, 4.014], [2.859, 2.503, 1.504], [5.206, 1.997, 3.253], [10.425, 11.557, 3.775], [10.147, 1.412, 6.606], [5.798, 9.813, 8.675], [4.019, 5.149, 0.453], [0.924, 9.936, 5.243], [9.035, 7.555, 7.379], [5.547, 7.587, 11.522], [2.521, 5.786, 6.073], [4.646, 8.864, 5.912], [10.573, 7.975, 4.588], [8.227, 2.018, 3.534], [8.232, 1.775, 0.914], [2.013, 1.585, 6.745], [8.61, 7.501, 10.572], [1.437, 7.56, 2.873], [11.506, 6.035, 6.6], [7.888, 11.221, 2.558], [7.731, 10.623, 10.68], [1.069, 3.909, 0.349], [9.207, 4.675, 11.568], [10.928, 5.741, 1.862], [1.446, 10.735, 8.478], [4.609, 8.323, 2.643], [6.916, 4.318, 1.982], [7.407, 9.498, 5.646], [1.814, 1.494, 3.654], [1.518, 7.673, 8.086], [2.908, 7.595, 10.791], [7.623, 2.509, 6.627], [11.586, 6.062, 10.55], [6.054, 0.169, 5.293], [5.501, 11.102, 1.397], [1.381, 1.533, 10.017], [0.441, 3.989, 8.196], [7.618, 8.151, 2.766], [7.023, 2.032, 9.432]], "Zr": [[2.534, 0.768, 8.454], [4.487, 6.298, 10.238], [9.672, 0.738, 2.059], [10.094, 6.54, 0.009], [1.046, 3.039, 2.449], [1.567, 5.658, 7.825], [8.657, 1.606, 8.276], [5.805, 10.39, 6.767], [6.585, 1.202, 1.989]]}}, "run_times": ["melt and quench on the learned potential PET-MAD-S 1.6 (with VASP's single points, to correct its pressure), 6 runs (97 to 102 atoms): 4,184 to 13,406 s each on 4 vCPUs (AMD EPYC, Intel Xeon).", "r²SCAN+rVV10 relaxation in VASP, 6 runs (97 to 102 atoms): 330 to 1,332 s each on 16 vCPUs (AMD EPYC, Intel Xeon).", "r²SCAN response to a field in VASP, 4 runs (97 to 102 atoms): 2,437 to 3,925 s each on 16 vCPUs (AMD EPYC, Intel Xeon).", "r²SCAN+rVV10 force constants in VASP, 4 runs (97 to 102 atoms): 724 to 4,516 s each on 16 vCPUs (AMD EPYC).", "r²SCAN+rVV10 elastic constants in VASP, 6 runs (97 to 102 atoms): 1,699 to 5,155 s each on 16 vCPUs (AMD EPYC).", "HSE06 levels in VASP, 4 runs (97 to 102 atoms): 202 to 811 s each on 16 vCPUs (AMD EPYC).", "r²SCAN optical spectrum in VASP, 4 runs (97 to 102 atoms): 666 to 2,130 s each on 16 vCPUs (AMD EPYC, Intel Xeon)."]}